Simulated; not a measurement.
{"formula": "CaTa2O6", "space_group": "P-31m", "property": "dielectric response", "method": {"name": "r²SCAN perturbation theory, at 0 K", "program": "dft"}, "notes": ["The indices and the reflectance, at normal incidence, hold well below the gap and above the vibrations, and the polarisability is by Clausius and Mossotti's relation. A single permittivity is a mean over directions, and the single index and the reflectance follow from the mean electronic permittivity. The principal indices are listed lowest first, and the birefringence is their spread.", "Tensors have x along a and y in the plane of a and b, and a Born tensor is that of the atom at its site's listed position, with a row for each direction of the field.", "The listed frequencies are harmonic, at Γ and transverse, with each degenerate set given once, and a negative one is imaginary. Stability away from Γ wasn't calculated.", "The values leave out spin–orbit coupling.", "The remaining notes are on the crystal's structure and ground state.", "In a wide-gap oxide of Ti, V, Nb, Ta, Mo or W, the gap in r²SCAN is typically 0 to 15% below the measured edge of absorption, by our tests."], "caution": "Some of these results are doubtful; see the notes after them.", "values": {"static_permittivity": null, "electronic_permittivity": 3.97, "ionic_permittivity": null, "refractive_index": 1.99, "principal_refractive_indices": [1.765, 2.096, 2.096], "birefringence": 0.332, "reflectance_below_the_gap": 0.11, "electronic_polarisability_Å3_per_formula_unit": 14.2, "static_permittivity_tensor": null, "electronic_permittivity_tensor": [[4.39, 0, 0], [0, 4.39, 0], [0, 0, 3.11]], "born_charges_e": [{"site": "Ca", "mean": 2.76, "tensor": [[2.59, 0, 0], [0, 2.59, 0], [0, 0, 3.1]]}, {"site": "Ta", "mean": 5.98, "tensor": [[7.24, 0, 0], [0, 7.24, 0], [0, 0, 3.47]]}, {"site": "O", "mean": -2.45, "tensor": [[-1.73, 0, -0.7], [0, -3.96, 0], [-0.63, 0, -1.67]]}], "infrared_active_frequencies_cm-1": [186, 186, 260, 260, 424, 527, 529], "permittivity_that_each_adds": null, "other_optical_frequencies_cm-1": [-30, 215, 262, 320, 468, 536, 641, 720, 760], "highest_polar_longitudinal_frequency_cm-1": 726}, "structure": {"cell": {"a": 5.277, "c": 4.96}, "sites": [["Ca", "1a", 0, 0, 0], ["Ta", "2d", "1/3", "2/3", 0.5], ["O", "6k", 0.37, 0, 0.283]], "relaxed_in": "r²SCAN", "starting_structure": "a calculated one from the Alexandria database"}, "ground_state": {"method": "r²SCAN", "program": "dft", "energy_above_hull_meV_per_atom": 46, "magnetic_order": "none"}, "notes_on_the_results": {"notes": ["The static permittivity is too unsure to count as a result. A vibration at Γ is imaginary, at 30i cm⁻¹, so in r²SCAN the crystal would distort, unless zero-point motion or heat holds it. The ions' response holds only at a minimum. Moving the atoms along the vibration at 30i cm⁻¹ would lower the space group to P-3. As calculated, the static permittivity would be 25.2 in the plane of a and b and 8.69 along c, with a mean of 19.7.", "The lowest optical vibration's kinetic energy is 100% Ta, and the highest one's 100% O.", "The structure's symmetry forbids piezoelectricity.", "The remaining notes are on the crystal's structure and ground state.", "The crystal lies 46 meV per atom above another structure of this formula, a measured one (COD 9012587) in space group Pnma."], "on_the_method": {"known_error": "In our tests against measurements, in r²SCAN, electronic permittivities under 5, in transition metals' compounds, were typically 10% off (4 crystals)."}}, "run_times": {"this_property": ["r²SCAN DFPT Γ-point phonons, permittivity and Born charges with their ground state (9 atoms, 96 k-points, further k-points of its own for the field's response): 11 s on 16 vCPUs (AMD EPYC)."]}}